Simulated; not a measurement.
{"title": "Cd dissolved in Al", "series": ["Cd in elemental metals, on the host's site", "Guests in Al, on the host's site"], "method": "Plane-wave PAW DFT in our DFT code, in a neutral periodic cell of the ideal crystal, of fixed size, at 0 K, with no zero-point energy or spin–orbit coupling. The learned potential PET-MAD-S 1.6 proposed starting structures, and gives none of the values. r²SCAN relaxed them with quicker settings: a 2×2×2 k-mesh, a smearing of 0.2 eV, coarser grids, larger cores for a host's late metals, and plane waves that fade out around 390 eV. r²SCAN's energies are single points at those structures, on a 9×9×9 mesh (interpolated from a coarser one) with that cutoff at 390 eV and a search for lower electronic and magnetic states, and are extrapolated from a smearing of 0.1 eV to none. PBEsol, RPBE and optB86b-vdW gave single points on the coarse mesh, with spin only where r²SCAN has moments and with those structures stretched to each one's own lattice, and take r²SCAN's correction for the mesh.", "definitions": "A solution energy is that of putting one guest atom in the crystal, and is positive where that costs energy. The guest comes from hexagonal close-packed Cd. A removed host atom joins the host. A relaxation volume is by how much the defect would swell a free crystal, from the cell's pressure. The strain energy is roughly what that swelling would take off the solution energy, and hasn't been taken off. A route's highest saddle includes the making of any vacancy, and so is its activation energy in equilibrium, along its easiest direction. Routes and sites that aren't listed aren't compared, and may be lower.", "known_errors": "These solution energies haven't been checked against measurements. In metals, solutes' activation energies by vacancies were on average 6% off the measured ones, and their differences 74%. That misses our mark for the differences. In tests, a final mesh 1.6 times as dense moved 9 solution energies by 0.03 eV on average (0.9% of their size, and 0.06 eV at most). Cells of twice the size moved 15 solution energies by 0.05 eV on average (1.4% of their size, and 0.19 eV at most). VASP in our DFT code's place moved 9 solution energies by 0.01 eV on average (0.3% of their size, and 0.03 eV at most).", "host": {"name": "Al", "structure": "face-centred cubic", "space_group": "Fm-3m (225)", "r²SCAN lattice constants, Å": [3.995, 3.995, 3.995], "r²SCAN bulk modulus, GPa": 91, "supercell": "108 sites, at least 11.98 Å from their images"}, "sites": {"on the Al site": {"solution energy, eV": {"r²SCAN": 0.75, "PBEsol": 0.51, "RPBE": 0.64, "optB86b-vdW": 0.55}, "agreement": "r²SCAN, PBEsol, RPBE and optB86b-vdW put it from 0.51 to 0.75 eV, a spread of 32% of r²SCAN's value.", "in r²SCAN": {"guest's nearest atoms' distances, Å": {"Al": [2.88, 2.88, 2.88, 2.88, 2.88, 2.88, 2.88, 2.88, 2.88, 2.88, 2.88, 2.88]}, "guest's moment, μB": 0.0, "relaxation volume, Å³": 6.9, "those distances in the perfect crystal, Å": {"Al": [2.82, 2.82, 2.82, 2.82, 2.82, 2.82, 2.82, 2.82, 2.82, 2.82, 2.82, 2.82]}, "guest's distance from the site, Å": 0.0, "largest move of a host atom, Å": 0.06, "strain energy of the fixed cell, eV": 0.01, "atoms around the guest (x y z from it, Å)": "Al 2.04 -2.04 0.00; Al 0.00 -2.04 2.04; Al 0.00 -2.04 -2.04; Al 2.04 0.00 -2.04; Al 2.04 0.00 2.04; Al -2.04 -2.04 0.00; Al 0.00 2.04 -2.04; Al 2.04 2.04 0.00; Al -2.04 0.00 2.04; Al -2.04 0.00 -2.04; Al 0.00 2.04 2.04; Al -2.04 2.04 0.00"}}}, "compared": {"each route's highest saddle over the guest on its lowest site, eV": {"by vacancies": {"r²SCAN": 1.34, "PBEsol": 1.22, "RPBE": 1.02, "optB86b-vdW": 0.99}}}, "run_times": ["r²SCAN relaxation of the perfect supercell, in our DFT code (108 atoms): 19 s on 16 vCPUs (AMD EPYC).", "r²SCAN single points at the full cutoff, on the fine mesh with a search for lower electronic states, and on the coarse mesh, in our DFT code, 2 runs (108 atoms): 17 to 18 s each on one H100.", "single points in PBEsol, RPBE, optB86b-vdW, in our DFT code, 2 runs (108 atoms): 7 to 13 s each on one H100.", "relaxations of a reference crystal or molecule in each functional, in our DFT code, 4 runs (1 to 2 atoms): 5 to 22 s each on 8 vCPUs (AMD EPYC, AMD EPYC 9755, Intel Xeon, Intel Xeon 6975P-C).", "a search for single sites' forms with the learned potential PET-MAD-S 1.6, which only proposes structures (108 atoms): 96 s on 4 vCPUs (AMD EPYC).", "r²SCAN relaxations of one site, in our DFT code (108 atoms): 33 s on 8 vCPUs (AMD EPYC 9755)."]}